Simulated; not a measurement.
{"formula": "YZrPt2", "space_group": "P2_1/m", "property": "relaxed structure and formation energy", "method": {"name": "r²SCAN", "program": "our DFT code", "known_error": "On alloys and other crystals with few anions or none in our tests, it missed measured formation enthalpies by 0.05 eV per atom and volumes by 1.5% on average. Its competing phases and elements may have used any of our builds. Put on one zero, their energies agreed within 0.13 meV per atom in nine of ten, but about one magnetic run in fifty ended in another state."}, "notes": ["A learned potential took the relaxation's first steps, and DFT finished it. No distortion of lower symmetry was looked for, except any that an order of spins or orbitals brings, so the crystal may be unstable against one.", "The values with spin–orbit coupling rest on a further run, with no atom moved. All the others leave it out. In our tests on six compounds, our DFT code and VASP differed by 0.01 eV per atom on average in the coupling's effect on the formation energy.", "The hull is built from a list of measured and predicted phases of these elements, in the same method. Most of those were relaxed by a learned potential and then loosely by DFT, which in a few left the potential's cell as it was.", "In our tests the cohesive energies of 22 transition metals missed by 0.4 eV per atom on average, and a compound carries its elements' errors in proportion.", "The states at the Fermi level are averaged over about 0.1 eV.", "A label such as Pt1 counts that element's sites, in the structure's order.", "The formation energy is relative to hcp Y (ferromagnetic in r²SCAN, unlike the real metal; the moments lower that metal by about 40 meV per Y atom), ω-Zr (lower in r²SCAN than its usual form) and fcc Pt.", "Our list of phases has no other structure of this formula, so none was compared."], "values": {"formation_energy_eV_per_atom": -1.258, "energy_above_hull_meV_per_atom": 21, "cohesive_energy_eV_per_atom": 6.55, "band_gap_eV": 0.0, "states_at_fermi_level_per_eV_per_atom": 0.72, "unenhanced_sommerfeld_coefficient_mJ_per_K2_per_mol_of_atoms": 1.69, "density_g_per_cm3": 11.48, "volume_Å3_per_atom": 20.62, "magnetic_order": "none", "formation_energy_with_spin_orbit_eV_per_atom": -1.243, "band_gap_with_spin_orbit_eV": 0.0, "states_at_fermi_level_with_spin_orbit_per_eV_per_atom": 0.65, "dimensions_of_bonding": 3, "is_polar": false, "nearest_neighbours_Å": {"Zr–Pt": 2.73, "Y–Pt": 2.88}, "neighbours": {"Y": "7 Pt at 2.88 to 3.14 Å, 4 Zr (1 at 3.57, 1 at 3.65 and 2 at 3.67 Å) and 4 Y (2 at 3.60 and 2 at 3.69 Å)", "Zr": "7 Pt at 2.73 to 2.96 Å, 4 Y (1 at 3.57, 1 at 3.65 and 2 at 3.67 Å) and 2 Zr at 3.58 Å", "Pt1": "3 Zr (2 at 2.81 and 1 at 2.86 Å), 4 Y (1 at 2.88 and 3 at 3.03 Å) and 3 Pt (2 at 2.89 and 1 at 3.25 Å)", "Pt2": "4 Zr (1 at 2.73, 2 at 2.77 and 1 at 2.96 Å), 3 Pt (2 at 2.89 and 1 at 3.25 Å) and 3 Y (2 at 2.98 and 1 at 3.14 Å)"}, "lowest_mixture_of_other_formulas": [{"formula": "YPt", "space_group": "Pnma", "share_of_atoms": 0.5, "formation_energy_eV_per_atom": -1.351, "structure_is_from": "the Materials Project"}, {"formula": "ZrPt", "space_group": "Cmcm", "share_of_atoms": 0.5, "formation_energy_eV_per_atom": -1.207, "structure_is_from": "the Materials Project"}], "energy_above_that_mixture_meV_per_atom": 21}, "structure": {"cell": {"a": 5.476, "b": 4.404, "c": 7.223, "beta": 108.73}, "sites": [["Y", "2e", 0.2253, 0.25, 0.4297], ["Zr", "2e", 0.2148, 0.25, 0.9326], ["Pt", "2e", 0.6713, 0.25, 0.2665], ["Pt", "2e", 0.6892, 0.25, 0.8209]], "relaxed_in": "r²SCAN", "before_relaxation": {"source": "a calculated one from the Alexandria database", "space_group": "P2_1/m", "cell": {"a": 5.512, "b": 4.432, "c": 7.244, "beta": 108.78}, "sites": [["Y", "2e", 0.2237, 0.25, 0.4292], ["Zr", "2e", 0.2137, 0.25, 0.9318], ["Pt", "2e", 0.6715, 0.25, 0.2682], ["Pt", "2e", 0.6883, 0.25, 0.8197]]}}, "notes_on_the_results": {"notes": ["No lower state came from starting with parallel or opposed spins."]}, "run_times": {"relaxation_and_ground_state": ["The learned potential PET-MAD, first guess at the structure, which DFT may not use (8 atoms): 10 s on 4 vCPUs (AMD EPYC).", "Our DFT code, r²SCAN single point, 9 runs (8 atoms): from 6 s (200 k-points, light settings) to 34 s (200 k-points, spin-polarised, light settings) on 4 vCPUs (AMD EPYC), summing to 2.7 min.", "Our DFT code, r²SCAN single point, 5 runs: from 9 s (8 atoms, 560 k-points) to 24 s (16 atoms, 96 k-points, spin-polarised, light settings) on 16 vCPUs (AMD EPYC), summing to 77 s.", "Our DFT code, r²SCAN relaxation (8 atoms, 240 k-points, 7 steps): 15 s on 16 vCPUs (AMD EPYC).", "Our DFT code, r²SCAN single point with band energies (8 atoms, 270 k-points, bands at 388 k-points): 12 s on 16 vCPUs (AMD EPYC).", "Our DFT code, r²SCAN single point with density of states (8 atoms, 120 k-points, 960-point k-mesh for the density of states): 11 s on 16 vCPUs (AMD EPYC).", "Our DFT code, r²SCAN+SOC single point with density of states (8 atoms, 120 k-points, 960-point k-mesh for the density of states): 36 s on 16 vCPUs (AMD EPYC).", "Together these used 52 vCPU-minutes."]}}